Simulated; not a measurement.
{"formula": "W2MnB2", "space_group": "P4/mbm", "property": "surface energy and work function", "of": {"face": "(1 1 0)", "terminations": ["half a plane of B, with W at 0.53 Å beneath it as cut", "half a plane of B, with W2B2 at 0.93 Å beneath it as cut"]}, "method": {"name": "r²SCAN on a slab", "program": "dft", "known_error": "In our r²SCAN tests on four faces of Fe and Ni, work functions were 0.25 to 1.0 eV too low, and Fe's mean surface energy matched measurement; other magnets' are untested."}, "notes": ["The slab was started in the crystal's magnetic order, and no other was tried at the face.", "The surface stress is rough: in our test on one face of a metal, it went from 0.8 to 1.9 N/m with the mesh and the thickness.", "The moments are sizes, for each element's outermost atoms, however deep those lie. Each is within a sphere whose radius is about 0.4 of its atom's shortest bond, so a change in that bond at the face changes the value by that alone.", "The cut leaves half of one plane on each side, and a face that ends in a whole plane can have very different values.", "The cut breaks 27.0 W–B (2.33 to 2.34 Å), 19.3 W–W (2.91 to 3.01 Å), 15.4 W–Mn (2.65 Å), 11.6 Mn–B (2.33 Å) and 1.9 B–B (1.85 Å) bonds per nm², for the two new faces together.", "The slab's two sides differ, so its energy and stress are their means, and any pair of numbers is in the order of the terminations.", "The slab is bare and stoichiometric. A learned potential (PET-OMat) chose its cut and starting positions, from which r²SCAN relaxed it, with its middle held. A reconstruction may have been missed, and no other thickness was tried.", "The values leave out spin–orbit coupling.", "The remaining notes are on the crystal's structure and ground state.", "r²SCAN can give a metal moments that are too large, or that the real one lacks, and can choose the wrong order."], "caution": "The crystal's structure or ground state is in some doubt; see the notes after the results.", "values": {"mean_surface_energy_J_per_m2": 3.56, "work_function_eV": [4.67, 4.89], "mean_tensile_surface_stress_averaged_over_directions_N_per_m": 3.3, "outer_atoms_move_out_from_slab_middle_A": [{"B": -0.3}, {"B": -0.2}], "moment_within_spheres_of_topmost_atoms_μB": [{"Mn": {"least": 2.67, "greatest": 3.24}}, {"Mn": 2.21}], "their_moment_within_spheres_in_the_crystal_μB": [{"Mn": 2.43}, {"Mn": 2.43}]}, "structure": {"cell": {"a": 5.789, "c": 3.165}, "sites": [["W", "4g", 0.1776, 0.6776, 0], ["Mn", "2b", 0, 0, 0.5], ["B", "4h", 0.3869, 0.8869, 0.5]], "relaxed_in": "r²SCAN", "starting_structure": "a measured one from the Crystallography Open Database", "slab": {"atoms": 60, "thickness_A": 12.3, "surface_cell": {"a": 6.33, "b": 8.19, "gamma": 90.0}}}, "ground_state": {"method": "r²SCAN", "program": "dft", "energy_above_hull_meV_per_atom": 0, "magnetic_order": "antiferromagnetic"}, "notes_on_the_results": {"notes": ["Another cut of this face gives 3.57 J/m², as the mean of its two sides.", "The remaining notes are on the crystal's structure and ground state.", "Learned potentials relaxed some other structures of this formula and put them higher, and DFT didn't calculate them, so one may still be lower."]}, "run_times": {"this_property": ["The learned potential PET-OMat, first guess at the structure, which DFT may not use (10 atoms): 8 s on 4 vCPUs (AMD EPYC).", "The learned potential PET-OMat, screening and relaxations of candidate slabs, 3 runs (at most 96 atoms): from 39 s (1 face) to 1.7 min (11 faces) on 16 vCPUs (Intel Xeon), summing to 3.1 min.", "r²SCAN relaxation in a fixed cell, 5 runs (spin-polarised, cell with vacuum): from 74 s (40 atoms, 48 k-points, 5 steps) to 3.8 min (60 atoms, 30 k-points, 6 steps) on 16 vCPUs (AMD EPYC), summing to 10 min.", "r²SCAN single point, 10 runs (spin-polarised): from 30 s (10 atoms, 2,016 k-points) to 3.4 min (60 atoms, 63 k-points, cell with vacuum) on 16 vCPUs (AMD EPYC), summing to 14 min.", "Together these used 7.2 vCPU-hours.", "These runs were for 5 cuts of its faces together."]}}